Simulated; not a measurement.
{"formula": "Bi2MgO4", "space_group": "C2/m", "property": "point defect", "of": {"defect": "N on O's site", "site": ["O", "4i", 0.1679, 0, 0.8056]}, "method": {"name": "r²SCAN supercell at one k-point, searched from several starting structures in PBEsol, corrected for its size, and set against HSE06's band edges", "program": "VASP 6.6.1, with our DFT code for the band edges and the permittivity, and pydefect 0.10.1 for the correction", "known_error": "Twenty-four acceptors' levels were 0.26 eV from measured ones on average, and mostly too deep; formation energies were 0.5 eV off for Schottky and Frenkel pairs, nearly all in halides, and a like calculation of neutral oxygen vacancies was 0.8 eV off."}, "notes": ["N₂ and O₂ are taken as no richer than at 1000 K and 1 bar, and all else is at 0 K.", "Only the nearest neighbours are listed, so longer bonds may be left out. In such a compound of Bi, HSE06's gap may be too wide as well as too narrow, and the levels' depths err with it. The edges' error also passes into the formation energies of charged states, and of those with a shallow or localised carrier."], "caution": "Some of these results are doubtful; see the notes after them.", "structure": {"cell": {"a": 10.306, "b": 3.365, "c": 6.701, "beta": 115.17}, "sites": [["Bi", "4i", 0.2051, 0, 0.2265], ["Mg", "2c", 0, 0, 0.5], ["O", "4i", 0.1679, 0, 0.8056], ["O", "4i", 0.3779, 0, 0.5502]], "relaxed_in": "r²SCAN", "starting_structure": "a calculated one from the Materials Project"}, "values": {"host_band_gap_eV": 3.23, "stable_charges": null, "transition_levels": [{"charges": "+3/+2", "above_valence_band_eV": 0.99, "below_conduction_band_eV": 2.24}, {"charges": "+2/+1", "above_valence_band_eV": null, "below_conduction_band_eV": null}, {"charges": "+1/-1", "above_valence_band_eV": null, "below_conduction_band_eV": null}], "formation_energy_with_fermi_level_at_valence_band_top_eV": {"+3": 0.29, "+2": 1.28, "+1": null, "0": 3.67, "-1": 4.83}, "formation_energy_with_fermi_level_in_mid_gap_eV": 3.22, "growth_for_these_energies": {"favours_the_defect": "most", "chemical_potentials_from_elements_at_0_K_eV": {"N": -1.03, "O": -2.14}, "in_equilibrium_with": ["the phases into which the crystal would decompose, in its place", "elemental Bi", "N₂ gas at 1000 K and 1 bar", "solid Bi₂O₃ from the Materials Project"]}, "unpaired_electrons": {"+3": 0, "+2": 1, "+1": 0, "-1": 0}, "capture_of_a_carrier": {"charge_before": 0, "captures": "electron", "zero_phonon_line_eV": 2.06, "relaxation_energy_eV": 0.91, "mean_phonon_energy_meV": 44, "huang_rhys_factor": 20.8, "classical_barrier_to_nonradiative_capture_eV": 0.37, "emission_peak_if_radiative_eV": 1.15, "emission_width_at_300_K_eV": 0.56}}, "ground_state": {"method": "r²SCAN", "program": "our DFT code", "energy_above_hull_meV_per_atom": 49, "magnetic_order": "none"}, "notes_on_the_results": {"notes": ["Charges from +3 to −1 were calculated, in a supercell of 56 atoms whose images lie 9.5 Å apart. There, at one mean-value k-point, away from Γ, VASP relaxed 17 defect structures with PBEsol, and then, with r²SCAN, the best at each charge that the defect held. A relaxation stops, often at its first step in the second functional, once it is predicted to gain under 4 meV more in the first or 8 meV in the second, and that gain is counted. One that runs out of steps may have up to 50 meV left. The size correction (after Kumagai and Oba) uses a static permittivity of 8 to 42 by axis. Of two sites it is on the one that is lowest at a charge of −1, by 0.13 eV in PBEsol. Its other charges were started only there, and on another site its levels may differ.", "Aligned by the mean electrostatic potential, HSE06's valence-band top lies 0.50 eV below r²SCAN's, and its conduction-band bottom 0.21 eV above r²SCAN's, whose gap is 2.53 eV with the supercell's settings. These values leave out spin–orbit coupling, which narrows the ground state's gap by 0.08 eV. Unless it is said below, a deep level stays put while those edges move, so its depth changes by that edge's shift.", "At a charge of −1, it has 1 Mg at 2.09 Å and 3 Bi at 2.18 to 2.41 Å, where O had 1 Mg at 2.04 Å and 2 Bi at 2.20 Å. At a charge of +2, with one unpaired electron and 81% of the atoms' spin on one N and one O, it has 1 O at 1.32 Å, 1 Mg at 2.19 Å and 1 Bi at 2.21 Å, where O had 1 Mg at 2.04 Å and 2 Bi at 2.20 Å (of which 1 Bi is now 2.55 Å away), and lies 1.2 Å off the site, and one Bi atom has moved 0.8 Å away from the defect's site. At a charge of +3, it has 2 O at 1.37 to 1.46 Å and 1 Bi at 2.23 Å, where O had 1 Mg at 2.04 Å and 2 Bi at 2.20 Å (of which 1 Bi is now 2.50 Å away and 1 Mg is now 2.58 Å away), and lies 1.8 Å off the site, and one Bi atom has moved 1.0 Å away from the defect's site.", "At a charge of +1 it or the atoms near it can rearrange, but the best such structure that was found misses being stable by 0.20 eV where it comes nearest: it has 1 O at 1.54 Å, 1 Mg at 2.06 Å and 2 Bi at 2.13 to 2.31 Å, where O had 1 Mg at 2.04 Å and 2 Bi at 2.20 Å, and lies 0.6 Å off the site.", "These energies put the crystal 49 meV per atom above its competing phases of other formulas, so it is taken as level with them, which narrows the chemical potentials' range or fixes them.", "At a charge of 0 the defect can capture an electron from the conduction-band bottom, which frees 2.06 eV. The atoms then move, by 3.4 amu^½ Å in mass-weighted distance, and give 0.91 eV to phonons, so the emission peaks at 1.15 eV. Of that relaxation, 0.36 eV is the correction for the cell's size, mostly for the ions' polarisation beyond it. The motion and its forces are only those within the cell. By the forces that set off that motion, the phonons' mean energy is 44 meV, and so the Huang–Rhys factor is 21. That makes the band 0.47 eV wide at half its height in the cold, and 0.56 eV at 300 K. The two states' parabolas cross 0.37 eV up, which is the classical barrier to capture without light. Any error in HSE06's gap passes into these energies. This capture is at the level (0/−1), 1.17 eV above the valence-band top and 2.06 eV below the conduction-band bottom. That isn't among the levels above, since the state at a charge of 0 misses being stable by 0.02 eV where it comes nearest. In that state, with one unpaired electron and 60% of the atoms' spin on one N, it has 1 Mg at 2.10 Å and 2 Bi at 2.24 Å, where O had 1 Mg at 2.04 Å and 2 Bi at 2.20 Å. Stiff modes rule the phonons' mean energy, so the Huang–Rhys factor is a lower bound. In our tests in GaN, this method's emission peaks were 0.15 to 0.9 eV too low.", "The closed shell at a charge of +1 came out unstable beside a stable open one, from whose structure it wasn't started. So a lower form or spin of it may have been missed, and its energy and levels aren't settled.", "These numbers aren't settled, and are only for information. The charges that came out stable are +3, +2 and −1. With the Fermi level at the valence-band top, the formation energy came out at 2.67 eV at a charge of +1. Counted from the valence-band top, the runs put the level (+2/−1) at 1.18 eV.", "The remaining notes are on the crystal's structure and ground state.", "The crystal's relaxation began in space group C2/m with 14 atoms in the primitive cell, and ended within 0.03 Å of a smaller cell in that group.", "Another structure of this formula, one built by analogy with a form of MgSb₂O₄, in space group P4_2/mbc, lies 39 meV per atom below the crystal.", "Without spin–orbit coupling, a wide gap in r²SCAN of an oxide of Bi is typically within about 10% of the measured edge of absorption."]}, "run_times": {"this_property": ["Our DFT code, r²SCAN single point, 2 runs (7 atoms): 7 s (108 k-points) and 19 s (450 k-points) on 4 vCPUs.", "Our DFT code, HSE06 single point with band energies (7 atoms, 108 k-points, bands at 3 k-points): 45 s on 16 vCPUs (Intel Xeon).", "Our DFT code, r²SCAN single point with band energies (7 atoms, 225 k-points, bands at 4 k-points): 9 s on 4 vCPUs (Intel Xeon Platinum 8488C).", "Our DFT code, r²SCAN DFPT Γ-point phonons, permittivity and Born charges with their ground state (7 atoms, 108 k-points, further k-points of its own for the field's response): 13 s on 16 vCPUs (AMD EPYC).", "pydefect, finite-size charge corrections, 20 runs: 2 to 3 s each on 4 vCPUs (AMD EPYC), summing to 45 s.", "Its runs, timed or not, include those on the perfect crystal, and any on an element, but not those behind its hull of competing phases."]}}